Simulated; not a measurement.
{"formula": "BaBi2O4", "space_group": "C2/m", "property": "surface energy and band edges", "of": {"face": "(2 0 1)", "termination": "Bi, with O at 0.54 Å beneath it as cut"}, "method": {"name": "r²SCAN+rVV10 on a slab, with HSE06 for the band edges that are marked so", "program": "dft", "known_error": "In our tests on ten faces, ionisation energies were on average 0.4 eV off in HSE06 and 0.8 in r²SCAN, and up to 1.1 and 1.7 too low (MgO), and seven faces' affinities 0.3 and 0.4 eV off on average, and up to 0.9 and 1.2; the surface energy is untested."}, "notes": ["Layers, chains or molecules can stay where the learned potential left them, with forces under the limit, so the outer atoms' moves are unsure.", "The cut parts a slightly buckled plane of atoms, and a face that ends in the whole plane can have very different values.", "The cut breaks 3.9 Ba–O (2.75 Å) bonds per nm², for the two new faces together.", "The slab is bare and stoichiometric. A learned potential (PET-OMat) chose its cut and starting positions, from which r²SCAN+rVV10 relaxed it, with its middle held. A reconstruction may have been missed.", "The remaining notes are on the crystal's structure and ground state.", "Without spin–orbit coupling, a wide gap in r²SCAN+rVV10 of an oxide of Bi is typically within about 10% of the measured edge of absorption.", "With spin–orbit coupling a gap in r²SCAN+rVV10 is usually too narrow, so it needn't be nearer the real one than the gap without."], "caution": "The crystal's structure or ground state is in some doubt; see the notes after the results.", "values": {"surface_energy_J_per_m2": 0.35, "ionisation_energy_eV": 4.59, "electron_affinity_eV": 1.53, "ionisation_energy_hse06_eV": 5.02, "electron_affinity_hse06_eV": 1.3, "gap_at_face_eV": 3.05, "tensile_surface_stress_averaged_over_directions_N_per_m": 0.0, "outer_atoms_move_out_from_slab_middle_A": {"Bi": -0.01}}, "structure": {"cell": {"a": 19.614, "b": 4.425, "c": 6.076, "beta": 91.65}, "sites": [["Ba", "4i", 0.232, 0, 0.2672], ["Bi", "4i", 0.0993, 0, 0.8142], ["Bi", "4i", 0.4296, 0, 0.736], ["O", "4i", 0.0843, 0, 0.165], ["O", "4i", 0.2022, 0, 0.8403], ["O", "4i", 0.3367, 0, 0.5785], ["O", "4i", 0.4033, 0, 0.0739]], "relaxed_in": "r²SCAN+rVV10", "starting_structure": "a calculated one, made by putting other elements into a structure from the Materials Project or the Crystallography Open Database and relaxing it with the learned potential PET-OMat", "slab": {"atoms": 56, "thickness_A": 20.4, "surface_cell": {"a": 4.43, "b": 11.89, "gamma": 79.3}}}, "ground_state": {"method": "r²SCAN+rVV10", "program": "dft", "energy_above_hull_meV_per_atom": 0, "magnetic_order": "none"}, "notes_on_the_results": {"notes": ["The values leave out spin–orbit coupling, which takes the crystal's gap from 3.05 to 2.89 eV, and can move both band edges.", "The remaining notes are on the crystal's structure and ground state.", "The crystal's relaxation moved far from the starting structure."]}, "run_times": {"this_property": ["The learned potential PET-OMat, first guess at the structure, which DFT may not use (14 atoms): 12 s on 4 vCPUs (AMD EPYC).", "The learned potential PET-OMat, screening and relaxations of candidate slabs, 3 runs (at most 128 atoms): from 63 s (1 face) to 3.5 min (14 faces) on 16 vCPUs, summing to 6.2 min.", "r²SCAN+rVV10 relaxation in a fixed cell, 6 runs (cell with vacuum): from 15 s (42 atoms, 12 k-points, 2 steps) to 45 s (42 atoms, 8 k-points, 9 steps) on 16 vCPUs, summing to 3.0 min.", "r²SCAN+rVV10 single point, 7 runs (cell with vacuum): from 8 s (28 atoms, 10 k-points) to 25 s (56 atoms, 10 k-points) on 16 vCPUs (AMD EPYC), summing to 1.8 min.", "r²SCAN+rVV10 single point, 5 runs: from 12 s (14 atoms, 40 k-points) to 26 s (28 atoms, 9 k-points, cell with vacuum) on 4 vCPUs (AMD EPYC), summing to 82 s.", "r²SCAN+rVV10 single point with band energies, 3 runs (cell with vacuum): from 35 s (42 atoms, 10 k-points, bands at 24 k-points) to 43 s (56 atoms, 10 k-points, bands at 24 k-points) on 16 vCPUs (AMD EPYC), summing to 1.9 min.", "r²SCAN+rVV10 single point with band energies, 2 runs (14 atoms, bands at 1 k-point): 8 s (25 k-points) and 8 s (35 k-points) on 4 vCPUs (AMD EPYC).", "HSE06 single point with band energies (14 atoms, 25 k-points, bands at 6 k-points): 21 s on 16 vCPUs (AMD EPYC).", "HSE06 single point, 3 runs (cell with vacuum): from 4.9 min (28 atoms, 6 k-points) to 32 min (42 atoms, 9 k-points) on 16 vCPUs (AMD EPYC), summing to 43 min.", "Together these used 15 vCPU-hours.", "These runs were for 3 cuts of its faces together."]}}